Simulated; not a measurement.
{"formula": "Hf5B6", "space_group": "Cmmm", "property": "Bader charges", "method": {"name": "r²SCAN, with Bader's analysis of the density", "program": "our DFT code", "known_error": "In our tests on over 100 crystals, our DFT code's and VASP's mean charges of an element differed by 0.01 e in the median, and by about 0.3 e at most, in perchlorates, where our DFT code's match a calculation with all the electrons."}, "notes": ["Sites are numbered by element in the order of the structure's list, and are given only where an element's atoms differ by 0.05 e or more.", "A Bader charge is not an oxidation state: in a salt it's usually smaller, and in an alloy it also counts how the atoms share the space.", "Our own script averages the atoms' charges, and gives any maximum of the density on a bond between two like atoms of a non-metal or metalloid to those atoms.", "Electrons between the atoms, as in an electride, count as an atom's unless the density has a maximum there.", "The values leave out spin–orbit coupling."], "values": {"mean_charges_e": {"Hf": 1.41, "B": -1.17}, "charges_of_unlike_sites_e": {"Hf1": 1.72, "Hf2": 1.32, "Hf3": 1.33, "B1": -1.33, "B2": -1.26, "B3": -0.92}, "mean_basin_volumes_Å3": {"Hf": 13.4, "B": 11.0}}, "structure": {"cell": {"a": 3.194, "b": 23.787, "c": 3.496}, "sites": [["Hf", "2a", 0, 0, 0], ["Hf", "4i", 0, 0.3874, 0], ["Hf", "4j", 0, 0.1949, 0.5], ["B", "4i", 0, 0.2712, 0], ["B", "4j", 0, 0.0788, 0.5], ["B", "4j", 0, 0.4616, 0.5]], "relaxed_in": "r²SCAN", "starting_structure": "a calculated one, made by putting other elements into a structure from the Materials Project or the Crystallography Open Database and relaxing it with the learned potential PET-OMat"}, "ground_state": {"method": "r²SCAN", "program": "our DFT code", "energy_above_hull_meV_per_atom": 17, "magnetic_order": "none"}, "run_times": {"this_property": ["Our DFT code, r²SCAN single point with Bader charges (11 atoms, 880 k-points): 14 s on 16 vCPUs (AMD EPYC)."]}}